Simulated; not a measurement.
{"formula": "Y3AlS", "space_group": "Pnma", "property": "plasma frequency and Fermi velocity", "method": {"name": "r²SCAN+rVV10", "program": "The DFT code and BoltzTraP2 26.3.1", "known_error": "In our tests on 28 metals, its plasma frequencies missed the measured ones by 13% in the median and were mostly too high, most of all in the magnets Fe and FeSn, at 1.7 and 2.6 times the measured."}, "notes": ["BoltzTraP2 interpolated the bands from 450 irreducible k-points. The sums over the Fermi surface are at 300 K, without spin–orbit coupling. The plasma frequency is Drude's, unscreened. All electrons are taken to have one mean free path λ, which isn't calculated. Correlations that make electrons heavier are left out.", "These are the figures of the magnetic order that is given, and can change much with that order."], "caution": "Some of these results are doubtful; see the notes after them.", "structure": {"cell": {"a": 8.931, "b": 3.873, "c": 14.572}, "sites": [["Y", "4c", 0.0297, 0.25, 0.1144], ["Y", "4c", 0.1608, 0.25, 0.5115], ["Y", "4c", 0.2947, 0.25, 0.7837], ["Al", "4c", 0.4316, 0.25, 0.1731], ["S", "4c", 0.1577, 0.25, 0.9465]], "relaxed_in": "r²SCAN+rVV10", "starting_structure": "a calculated one from the Alexandria database"}, "values": {"plasma_frequency_eV": 2.06, "rms_fermi_velocity_1e5_m_per_s": 2.86, "resistivity_times_mean_free_path_1e-16_ohm_m2": 36.8, "lowest_plasma_frequency_eV": 0.78, "highest_plasma_frequency_eV": 3.35, "resistivity_times_mean_free_path_along_best_axis_1e-16_ohm_m2": 14.9, "resistivity_times_mean_free_path_along_worst_axis_1e-16_ohm_m2": 162}, "ground_state": {"method": "r²SCAN+rVV10", "program": "dft", "energy_above_hull_meV_per_atom": 17, "magnetic_order": "antiferromagnetic"}, "notes_on_the_results": {"notes": ["The plasma frequency is 3.35 eV along b, 0.95 along a and 0.78 along c, with a root mean square of 2.06. On their own k-mesh, these sums have 0.50 states per eV and atom at the Fermi level.", "The resistivity times λ is 14.9 × 10⁻¹⁶ Ω m² along b, 121 along a and 162 along c, with a harmonic mean of 36.8.", "Its free electrons move almost only along one direction. Such a metal often opens a gap by a Peierls distortion, which needs a larger cell or less symmetry than the relaxation allows.", "The remaining notes are on the crystal's structure and ground state.", "Each spin is spread over several atoms or lies between them. The spin density's absolute value adds up to 1.15 μB per formula unit, and the moments within atomic spheres, without their signs, to 0.32. The state that counts as parallel spins has a net moment of 0.92 μB per formula unit. DFT often gives a metal weak moments that the real one lacks, so this one's may not be real."]}, "run_times": {"this_property": ["r²SCAN+rVV10 single point with band energies, 8 runs (40 atoms, 117 k-points, spin-polarised): from 4.1 min (bands at 225 k-points) to 12 min (bands at 320 k-points) on 16 vCPUs (Intel Xeon), summing to 61 min.", "BoltzTraP2, band interpolation and Boltzmann transport, 4 runs (40 atoms, 46 bands): from 5 s (72 irreducible k-points) to 7 s (450 irreducible k-points) on 16 vCPUs (AMD EPYC), summing to 24 s.", "Together these used 16 vCPU-hours."]}}